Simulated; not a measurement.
{"formula": "MgFe2(PO4)2(OH)2·8H2O", "space_group": "P-1", "property": "orbital make-up of the electronic states", "method": {"name": "r²SCAN+U (U = 2.5 eV on Fe), with Löwdin's projections of the states", "program": "our DFT code", "known_error": "In our tests on eleven compounds of Cr to Ni, VASP's U, which acts on other orbitals than our DFT code's, gave the d states 1 to 9 points more of the valence edge, in one made the lowest empty state another band's, and moved the d states' centre up by up to 0.4 eV and the anion's p down by up to 0.6 in the five where those were compared, while another choice of orbitals often changes a share by 10 to 60% of itself."}, "notes": ["Our DFT code projects the states on free atoms' orbitals, made orthogonal by Löwdin's method, and our own script averages over energy, so counts and shares are approximate.", "A shell's centre is the mean energy of the middle 80% of its filled states, over all its element's atoms, and its marks are the means around their 10% and 90% points. Its count includes its share of the bonds, so a formally empty shell has one too.", "What a shell has below the lowest energy that is counted, as in the 2s bands of N, O and F, is left out, so its count can be short.", "Energies are from the valence-band top, and states are counted down to −12 eV. A shell may have gaps between its marks, so its centre is a mean and needn't be a level. Weight in a distant band can pull a mark far out, and the centre too.", "The U lowers the filled states of the shell that it acts on and raises the empty ones, so these figures depend on its size.", "The shares of the highest filled and the lowest empty state are means over any states that are degenerate with them. Those within 0.3 eV can differ, since a flatter band nearby can outweigh that state.", "The rest of the states lies in shells that aren't named, such as most elements' outer s, or in no orbital, as between the atoms. Most metals' empty p shells aren't projected on, so their neighbours' counts and shares take in part of that weight.", "The remaining notes are on the crystal's structure and ground state.", "In our tests on oxides, the gap in r²SCAN with a U missed measured ones by 0.5 eV on average, and was about as often too wide as too narrow.", "r²SCAN+U can choose the wrong magnetic order, or give one to a crystal that really has none."], "structure": {"cell": {"a": 5.361, "b": 7.236, "c": 10.196, "alpha": 73.61, "beta": 78.71, "gamma": 68.05}, "sites": [["Mg", "1a", 0, 0, 0], ["Fe", "1f", 0.5, 0, 0.5], ["Fe", "1g", 0, 0.5, 0.5], ["H", "2i", 0.0861, 0.5972, 0.0919], ["H", "2i", 0.0859, 0.3102, 0.3137], ["H", "2i", 0.179, 0.5072, 0.7315], ["H", "2i", 0.2212, 0.6173, 0.9416], ["H", "2i", 0.3586, 0.9603, 0.7971], ["H", "2i", 0.4233, 0.6491, 0.1859], ["H", "2i", 0.4745, 0.9856, 0.1196], ["H", "2i", 0.4774, 0.4276, 0.2749], ["H", "2i", 0.4848, 0.6735, 0.4833], ["P", "2i", 0.0911, 0.93, 0.327], ["O", "2i", 0.0001, 0.5386, 0.6994], ["O", "2i", 0.077, 0.6902, 0.0022], ["O", "2i", 0.1675, 0.7163, 0.4263], ["O", "2i", 0.1829, 0.9059, 0.1786], ["O", "2i", 0.216, 0.9564, 0.657], ["O", "2i", 0.241, 0.0541, 0.3611], ["O", "2i", 0.3668, 0.2988, 0.4922], ["O", "2i", 0.3669, 0.9747, 0.8885], ["O", "2i", 0.4415, 0.4895, 0.8003]], "relaxed_in": "r²SCAN+U (U = 2.5 eV on Fe)", "starting_structure": "a measured one from the Crystallography Open Database"}, "values": {"filled_shells": {"Fe 3d": {"electrons_per_atom": 5.6, "centre_eV": -5.68, "lower_mark_eV": -7.4, "upper_mark_eV": -1.8}, "H 1s": {"electrons_per_atom": 0.3, "centre_eV": -6.86, "lower_mark_eV": -7.9, "upper_mark_eV": -4.2}, "P 3p": {"electrons_per_atom": 1.0, "centre_eV": -4.88, "lower_mark_eV": -6.6, "upper_mark_eV": -2.5}, "O 2p": {"electrons_per_atom": 5.1, "centre_eV": -3.32, "lower_mark_eV": -7.3, "upper_mark_eV": -0.8}}, "shares_within_0.3_eV_of_the_valence_band_top_percent": {"O 2p": 89, "Fe 3d": 8, "the rest": 2}, "shares_within_0.3_eV_of_the_conduction_band_bottom_percent": {"Fe 3d": 92, "O 2p": 7, "the rest": 1}, "shares_of_the_highest_filled_state_percent": {"O 2p": 85, "Fe 3d": 13, "the rest": 2}, "shares_of_the_lowest_empty_state_percent": {"Fe 3d": 92, "O 2p": 6, "the rest": 1}}, "ground_state": {"method": "r²SCAN+U", "program": "our DFT code", "energy_above_hull_meV_per_atom": 0, "magnetic_order": "antiferromagnetic"}, "run_times": {"this_property": ["Our DFT code, r²SCAN+U single point with density of states (82 atoms, 36 k-points, 288-point k-mesh for the density of states, spin-polarised): 5.9 min on 16 vCPUs (AMD EPYC)."]}}